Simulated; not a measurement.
{"formula": "Cs2TeBr6", "space_group": "Fm-3m", "property": "relaxed structure and formation energy", "method": {"name": "r²SCAN+rVV10", "program": "dft", "known_error": "On compounds with a large volume per atom in our tests, it missed measured formation enthalpies by 0.06 eV per atom and volumes by 1.7% on average. Its competing phases and elements may have used one too. Put on one zero, their energies agreed within 0.13 meV per atom in nine of ten, but about one magnetic run in fifty ended in another state."}, "notes": ["A learned potential took the relaxation's first steps, and DFT finished it. No distortion of lower symmetry was looked for, except any that an order of spins or orbitals brings, so the crystal may be unstable against one.", "The values with spin–orbit coupling rest on a further run, with no atom moved. All the others leave it out.", "The hull is built from a list of measured and predicted phases of these elements, in the same method. Most of those were relaxed by a learned potential and then loosely by DFT, which in a few left the potential's cell as it was.", "The formation energy is relative to bcc Cs, trigonal Te and solid Br₂.", "The gap of a halide in r²SCAN+rVV10 is typically 25 to 35% too narrow, by our tests."], "values": {"formation_energy_eV_per_atom": -1.253, "energy_above_hull_meV_per_atom": 0, "cohesive_energy_eV_per_atom": 2.69, "band_gap_eV": 2.1, "gap_is_direct": false, "least_direct_gap_eV": 2.38, "density_g_per_cm3": 4.52, "volume_Å3_per_atom": 35.64, "magnetic_order": "none", "formation_energy_with_spin_orbit_eV_per_atom": -1.246, "band_gap_with_spin_orbit_eV": 2.01, "least_direct_gap_with_spin_orbit_eV": 2.27, "dimensions_of_bonding": 3, "is_polar": false, "nearest_neighbours_Å": {"Te–Br": 2.72, "Cs–Br": 3.84}, "neighbours": {"Cs": "12 Br at 3.84 Å [CsBr₁₂ cuboctahedron]", "Te": "6 Br at 2.72 Å [TeBr₆ octahedron]", "Br": "1 Te at 2.72 Å and 4 Cs at 3.84 Å"}, "lowest_mixture_of_other_formulas": [{"formula": "TeBr4", "space_group": "C2/c", "share_of_atoms": 0.556, "formation_energy_eV_per_atom": -0.4, "structure_is_from": "the Materials Project"}, {"formula": "CsBr", "space_group": "Pm-3m", "share_of_atoms": 0.444, "formation_energy_eV_per_atom": -2.06, "structure_is_from": "the Materials Project"}], "energy_above_that_mixture_meV_per_atom": -115}, "measured": ["Measured at an unlisted temperature: a = 10.873 Å (Zeitschrift für Naturforschung B 42, 1273, 1987; COD 7222860). The relaxed volume is 0.2% smaller. In the measured cell, the relaxed fractional coordinates put every atom within 0.02 Å of its measured place.", "Measured: optical gap 1.9 eV (powder, absorption edge).", "Measured: optical gap 2.68 eV (powder, UV-visible absorption).", "Measured: volume 35.85 Å³/atom (diffraction)."], "structure": {"cell": {"a": 10.866}, "sites": [["Cs", "8c", 0.25, 0.25, 0.25], ["Te", "4a", 0, 0, 0], ["Br", "24e", 0.2499, 0, 0]], "relaxed_in": "r²SCAN+rVV10", "before_relaxation": {"source": "a measured one from the Crystallography Open Database", "space_group": "Fm-3m", "cell": {"a": 10.873}, "sites": [["Cs", "8c", 0.25, 0.25, 0.25], ["Te", "4a", 0, 0, 0], ["Br", "24e", 0.2486, 0, 0]]}}, "notes_on_the_results": {"notes": ["No other structure of this formula was found to lie lower.", "The relaxed crystal is itself among the listed phases, one from the Materials Project, and the Materials Project or the COD lists a sample in its space group.", "No moments survive from a start with parallel spins.", "The band gap is indirect, from W to L. The least direct gap lies at L."]}, "run_times": {"relaxation_and_ground_state": ["r²SCAN+rVV10 single point, 2 runs (9 atoms, 3×3×3 k-mesh): 6 s and 8 s (spin-polarised) on 4 vCPUs (AMD EPYC).", "r²SCAN+rVV10 relaxation, 2 runs (9 atoms): 6 s (5×5×5 k-mesh, 2 steps) and 11 s (3×3×3 k-mesh, 7 steps) on 4 vCPUs (AMD EPYC).", "r²SCAN+rVV10 single point with band energies, 2 runs (9 atoms, 3×3×3 k-mesh): 7 s (bands at 13 k-points) and 9 s (bands at 22 k-points) on 4 vCPUs (AMD EPYC).", "r²SCAN+rVV10+SOC single point with band energies (9 atoms, 3×3×3 k-mesh, bands at 9 k-points): 6 s on 16 vCPUs (AMD EPYC).", "Together these used 4.7 vCPU-minutes."]}}